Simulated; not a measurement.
{"formula": "Ca3AsP2", "space_group": "P-62m", "property": "spin–orbit splittings at the band edges", "method": {"name": "r²SCAN with spin–orbit coupling", "program": "dft", "known_error": "In our tests on 11 semiconductors with no atom heavier than tellurium, r²SCAN's split-off energies were typically 5% under the measured ones (in Carrier and Wei, arXiv:cond-mat/0403409), while its gaps are usually too narrow, and its spin splittings have had only one test against measurement (Sakano et al., arXiv:1205.3005)."}, "notes": ["The bands, and so the gap, were made self-consistent with spin–orbit coupling, with no atom moved."], "caution": "The crystal's structure or ground state is in some doubt; see the notes after the results.", "structure": {"cell": {"a": 7.698, "c": 5.757}, "sites": [["Ca", "3f", 0.3181, 0, 0], ["Ca", "3g", 0.641, 0, 0.5], ["As", "2e", 0, 0, 0.2858], ["P", "4h", "1/3", "2/3", 0.2012]], "relaxed_in": "r²SCAN+rVV10", "starting_structure": "a calculated one from the Open Quantum Materials Database"}, "values": {"r²SCAN_gap_without_the_coupling_eV": 0.52, "r²SCAN_gap_with_the_coupling_eV": 0.48, "valence_top_at": "Γ", "conduction_bottom_at": "A", "valence_spin_splitting_meV": 0, "valence_spin_splitting_coefficient_α_eV_Å": "under 0.05", "conduction_spin_splitting_meV": 0, "conduction_spin_splitting_coefficient_α_eV_Å": "under 0.05"}, "ground_state": {"method": "r²SCAN+rVV10", "program": "dft", "energy_above_hull_meV_per_atom": 10, "magnetic_order": "none"}, "notes_on_the_results": {"notes": ["Without the coupling, neither edge is a threefold level that lies clear of the other bands, so no split-off energy is given.", "Spins at the valence edge: the band's two branches lie within 1 meV of each other. Near Γ they have no splitting that is linear in k, or one with a coefficient under 0.05 eV Å.", "Spins at the conduction edge: the band's two branches lie within 1 meV of each other. Near A they have no splitting that is linear in k, or one with a coefficient under 0.05 eV Å.", "The remaining notes are on the crystal's structure and ground state.", "At its size, the gap in r²SCAN+rVV10 is typically 20 to 40% too narrow, by our tests, and can be under half the real one."]}, "run_times": {"this_property": ["r²SCAN single point, 2 runs (12 atoms): 8 s (36 k-points) and 12 s (175 k-points) on 4 vCPUs.", "r²SCAN single point with band energies, 2 runs (12 atoms, 96 k-points): 24 s (bands at 69 k-points) and 30 s (bands at 16 k-points) on 4 vCPUs.", "r²SCAN+SOC single point with band energies (12 atoms, 80 k-points, with a search for the band edges over many further k-points): 39 s on 16 vCPUs (AMD EPYC).", "Together these used 15 vCPU-minutes."]}}